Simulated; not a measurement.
{"formula": "Rb2PbCdBr6", "space_group": "Fm-3m", "property": "effective masses", "method": {"name": "r²SCAN+rVV10 without spin–orbit coupling or phonons, as the bare bands' conductivity masses, averaged over each edge's carriers at 300 K", "program": "The DFT code and BoltzTraP2 26.3.1", "known_error": "Without spin–orbit coupling, masses in compounds of Tl, Pb, Bi, Po or At can be far off, and in our tests on two lead chalcogenides were about four times the measured ones or more."}, "notes": ["The distance to the next band is the least at one k-point, among the states within 0.1 eV of the edge.", "Spin–orbit coupling on its heavy atoms can change the masses markedly.", "The remaining notes are on the crystal's structure and ground state.", "Without spin–orbit coupling, the gap in r²SCAN+rVV10 of a halide of Tl or Pb is typically about 10% too narrow.", "With spin–orbit coupling a gap in r²SCAN+rVV10 is usually too narrow, so it needn't be nearer the real one than the gap without."], "values": {"electron_mass_mₑ": 0.28, "electron_density_of_states_mass_mₑ": 0.7, "effective_density_of_conduction_states_at_300_K_per_cm3": 1.5e+19, "conduction_bottom_at": "L", "distance_to_the_next_conduction_band_eV": 2.56, "hole_mass_mₑ": 0.56, "hole_density_of_states_mass_mₑ": 1.6, "effective_density_of_valence_states_at_300_K_per_cm3": 5.2e+19, "valence_top_at": "X", "distance_to_the_next_valence_band_eV": 0.79}, "structure": {"cell": {"a": 11.321}, "sites": [["Rb", "8c", 0.25, 0.25, 0.25], ["Pb", "4a", 0, 0, 0], ["Cd", "4b", 0.5, 0.5, 0.5], ["Br", "24e", 0.2589, 0, 0]], "relaxed_in": "r²SCAN+rVV10", "starting_structure": "a calculated one from the Alexandria database"}, "ground_state": {"method": "r²SCAN+rVV10", "program": "dft", "energy_above_hull_meV_per_atom": 65, "magnetic_order": "none"}, "run_times": {"this_property": ["r²SCAN+rVV10 single point with band energies (10 atoms, 3×3×3 k-mesh, bands at 10 k-points): 9 s on 4 vCPUs (Intel Xeon).", "r²SCAN+rVV10 single point with band energies, 5 runs (10 atoms, 3×3×3 k-mesh): from 7 s (bands at 65 k-points) to 27 s (bands at 320 k-points) on 16 vCPUs (Intel Xeon), summing to 76 s.", "BoltzTraP2, band interpolation and Boltzmann transport (10 atoms, 2 bands, 377 irreducible k-points): 5 s on 4 vCPUs (AMD EPYC).", "Together these used 21 vCPU-minutes."]}}